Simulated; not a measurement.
{"material": "a (101) superlattice of rutile TiO₂ and GeO₂, with 1 and 3 planes of cations in turn, stress-free", "wanted": "its energy against competing phases", "series": ["a (101) superlattice of rutile TiO₂ and another oxide, with 1 and 3 planes of cations in turn, stress-free: that oxide changes", "a (hkl) superlattice of rutile TiO₂ and GeO₂, with 1 and 3 planes of cations in turn, stress-free: the layers' plane changes", "a (101) superlattice of rutile TiO₂ and GeO₂, stress-free: the number of planes of each changes"], "method": "Plane-wave PAW DFT in VASP 6.6.1 (a patched build, r10), at 0 K and without spin, in a neutral periodic cell, Ti₄Ge₁₂O₃₂. It has a cutoff of 600 eV, mostly the GW potentials, a correction for Pulay stress, and 32 k-points, moved a quarter of a step off Γ. The learned potential PET-MAD searched for distortions from 34 shaken starts, and PBEsol relaxed its lowest minimum. Each functional relaxed the atoms and the lattice itself, and went on downhill wherever a vibration at Γ was unstable, alone or with a strain, whose stiffness was taken from the learned potential. So only distortions with this cell's period were tried. Each other phase has its own search and relaxations, in a cell and on a k-mesh of its own. HSE06's energies are for the r²SCAN+rVV10 structures, as PBEsol's on a fine k-mesh plus the hybrid's change from it on a coarse one.", "definitions": "A formula unit is that of the undoped host, TiO₂, with its share of any added or missing atoms. Energies have no zero-point or thermal part, and no surfaces. A cell's framework is the bonds of the cations on Ti's sites, up to 1.3 times each one's mean length. The cell counts as its phase while it keeps most of the ideal framework's bonds, gains few others, and keeps roughly its shape, so it may be tilted, distorted, or rebuilt around a dopant. Coordinations are Hoppe's effective ones. Other compounds of these elements, which weren't tried, may lie lower.", "known_errors": ["Against measurements, where the first method is judged by marks that were set beforehand.", "The enthalpy from undoped rutile to anatase, brookite and α-PbO₂-type TiO₂, in r²SCAN+rVV10, PBEsol, the LDA and HSE06: 3 changes are off by 169%, 287%, 240% and 305% of their mean size (mark 50%); the sign is right in 0, 0, 0 and 0 of 3 (mark 100%). That misses.", "No superlattice has a check against measurements.", "No energy of splitting has a check against measurements.", "In four cases, finer k-meshes moved these energies by up to 1.5 meV per formula unit (6% of that difference), and HSE06's by up to 4 meV (1% of that one).", "The learned potential slightly favours polar forms. Of the first 135 cells that were searched again from another seed, two ended lower, by 1 and 4 meV per formula unit. "], "a_formula_unit_could_split_into": {"rutile TiO₂": 0.25, "rutile GeO₂": 0.75}, "its energy over the compounds into which it could split, in meV per formula unit": {"r²SCAN+rVV10": 65.5, "PBEsol": 64.0, "LDA": 68.2, "HSE06": 67.1, "methods_agree_on_the_sign": "yes"}, "each_phase_in_r²SCAN+rVV10": {"rutile": {"space_group": "P2_1/c", "a_b_c_A": [4.438, 4.441, 2.909], "volume_per_formula_unit_A3": 28.67, "mean_bond_A_and_coordination": {"Ti": [1.946, 6.0], "Ge": [1.892, 6.0]}, "framework's_bonds": {"ideal": 96, "lost": 0, "new": 0}, "largest_shift_from_an_ideal_site_A": 0.08, "HSE06_gap_eV": 3.51}, "rutile TiO₂": {"space_group": "P4_2/mnm", "a_b_c_A": [4.584, 4.584, 2.951], "volume_per_formula_unit_A3": 31.0, "mean_bond_A_and_coordination": {"Ti": [1.954, 6.0]}, "framework's_bonds": {"ideal": 48, "lost": 0, "new": 0}, "largest_shift_from_an_ideal_site_A": 0.0, "HSE06_gap_eV": 3.4}, "rutile GeO₂": {"space_group": "P4_2/mnm", "a_b_c_A": [4.404, 4.404, 2.875], "volume_per_formula_unit_A3": 27.87, "mean_bond_A_and_coordination": {"Ge": [1.887, 6.0]}, "framework's_bonds": {"ideal": 48, "lost": 0, "new": 0}, "largest_shift_from_an_ideal_site_A": 0.0, "HSE06_gap_eV": 3.77}}, "run_times": ["a search with the learned potential PET-MAD, 3 runs (24 to 48 atoms): 45 to 138 s each on 16 vCPUs (AMD EPYC).", "PBEsol relaxation in VASP, 4 runs (48 atoms): 554 to 1,841 s each on 32 vCPUs (AMD EPYC, Intel Xeon).", "PBEsol forces on displaced atoms in VASP, 22 runs (48 atoms): 791 to 1,810 s each on 32 vCPUs (AMD EPYC, Intel Xeon).", "r²SCAN+rVV10 relaxation in VASP, 3 runs (48 atoms): 5,270 to 7,035 s each on 32 vCPUs (AMD EPYC).", "perturbation theory in VASP, with no result as it passed its time limit, 2 runs: 32,404 s each on 32 vCPUs (AMD EPYC, Intel Xeon).", "PBEsol permittivity and Born charges by perturbation theory in VASP, 2 runs (48 atoms): 19,399 to 20,653 s each on 32 vCPUs (AMD EPYC).", "r²SCAN+rVV10 forces on displaced atoms in VASP, 6 runs (48 atoms): 1,881 to 5,088 s each on 32 vCPUs (AMD EPYC, Intel Xeon).", "r²SCAN+rVV10 forces on a crystal that slides across the grid in VASP, 7 runs (24 to 48 atoms): 154 to 1,955 s each on 16 vCPUs (AMD EPYC, Intel Xeon).", "r²SCAN+rVV10 relaxation under constant forces in VASP (48 atoms): 6,228 s on 32 vCPUs (AMD EPYC).", "r²SCAN+rVV10 levels on a fine mesh in VASP (48 atoms): 448 s on 32 vCPUs (AMD EPYC).", "PBEsol relaxation under constant forces in VASP, 2 runs (48 atoms): 915 to 1,726 s each on 32 vCPUs (AMD EPYC).", "PBEsol levels on a fine mesh in VASP, 2 runs (48 atoms): 232 to 348 s each on 32 vCPUs (AMD EPYC, Intel Xeon).", "LDA relaxation in VASP, 3 runs (48 atoms): 1,260 to 1,955 s each on 32 vCPUs (AMD EPYC, Intel Xeon).", "LDA forces on displaced atoms in VASP, 5 runs (48 atoms): 808 to 1,189 s each on 32 vCPUs (AMD EPYC, Intel Xeon).", "LDA permittivity and Born charges by perturbation theory in VASP (48 atoms): 21,467 s on 32 vCPUs (AMD EPYC).", "LDA relaxation under constant forces in VASP (48 atoms): 2,249 s on 32 vCPUs (AMD EPYC).", "LDA levels on a fine mesh in VASP (48 atoms): 305 s on 32 vCPUs (AMD EPYC).", "HSE06 single point in VASP, 3 runs (24 to 48 atoms): 557 to 2,292 s each on 32 vCPUs (AMD EPYC, Intel Xeon).", "dielectric-dependent hybrid single point in VASP (48 atoms): 1,857 s on 32 vCPUs (AMD EPYC).", "PBEsol relaxation in VASP, 6 runs (24 atoms): 185 to 577 s each on 16 vCPUs (AMD EPYC, Intel Xeon).", "PBEsol forces on displaced atoms in VASP, 9 runs (24 atoms): 512 to 931 s each on 16 vCPUs (AMD EPYC, Intel Xeon).", "r²SCAN+rVV10 relaxation in VASP, 4 runs (24 atoms): 936 to 1,492 s each on 16 vCPUs (AMD EPYC, Intel Xeon).", "PBEsol permittivity and Born charges by perturbation theory in VASP, 2 runs (24 atoms): 937 to 1,226 s each on 16 vCPUs (AMD EPYC).", "r²SCAN+rVV10 forces on displaced atoms in VASP, 4 runs (24 atoms): 676 to 924 s each on 16 vCPUs (AMD EPYC, Intel Xeon).", "LDA relaxation in VASP, 2 runs (24 atoms): 311 to 877 s each on 16 vCPUs (AMD EPYC).", "LDA forces on displaced atoms in VASP, 2 runs (24 atoms): 286 to 407 s each on 16 vCPUs (AMD EPYC, Intel Xeon).", "PBEsol levels on a fine mesh in VASP, 2 runs (24 atoms): 126 to 295 s each on 16 vCPUs (AMD EPYC, Intel Xeon)."]}